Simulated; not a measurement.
{"formula": "Y3Pt2", "space_group": "P4/mbm", "property": "relaxed structure and formation energy", "method": {"name": "r²SCAN", "program": "our DFT code", "known_error": "On alloys and other crystals with few anions or none in our tests, it missed measured formation enthalpies by 0.05 eV per atom and volumes by 1.5% on average. Its competing phases and elements may have used any of our builds. Put on one zero, their energies agreed within 0.13 meV per atom in nine of ten, but about one magnetic run in fifty ended in another state."}, "notes": ["A learned potential took the relaxation's first steps, and DFT finished it. No distortion of lower symmetry was looked for, except any that an order of spins or orbitals brings, so the crystal may be unstable against one.", "The values with spin–orbit coupling rest on a further run, with no atom moved. All the others leave it out. In our tests on six compounds, our DFT code and VASP differed by 0.01 eV per atom on average in the coupling's effect on the formation energy.", "The hull is built from a list of measured and predicted phases of these elements, in the same method. Most of those were relaxed by a learned potential and then loosely by DFT, which in a few left the potential's cell as it was.", "In our tests the cohesive energies of 22 transition metals missed by 0.4 eV per atom on average, and a compound carries its elements' errors in proportion.", "The states at the Fermi level are averaged over about 0.1 eV.", "A label such as Y1 counts that element's sites, in the structure's order.", "The formation energy is relative to hcp Y (ferromagnetic in r²SCAN, unlike the real metal; the moments lower that metal by about 40 meV per Y atom) and fcc Pt."], "caution": "Some of these results are doubtful; see the notes after them.", "structure": {"cell": {"a": 7.678, "c": 4.029}, "sites": [["Y", "2a", 0, 0, 0], ["Y", "4h", 0.1602, 0.6602, 0.5], ["Pt", "4g", 0.3609, 0.8609, 0]], "relaxed_in": "r²SCAN", "before_relaxation": {"source": "a calculated one from the Open Quantum Materials Database", "space_group": "P4/mbm", "cell": {"a": 7.728, "c": 3.993}, "sites": [["Y", "2a", 0, 0, 0], ["Y", "4h", 0.1607, 0.6607, 0.5], ["Pt", "4g", 0.3616, 0.8616, 0]]}}, "values": {"formation_energy_eV_per_atom": -1.11, "energy_above_hull_meV_per_atom": 31, "cohesive_energy_eV_per_atom": 5.85, "band_gap_eV": 0.0, "states_at_fermi_level_per_eV_per_atom": 0.54, "unenhanced_sommerfeld_coefficient_mJ_per_K2_per_mol_of_atoms": 1.27, "density_g_per_cm3": 9.18, "volume_Å3_per_atom": 23.75, "magnetic_order": "none", "formation_energy_with_spin_orbit_eV_per_atom": -1.091, "band_gap_with_spin_orbit_eV": 0.0, "states_at_fermi_level_with_spin_orbit_per_eV_per_atom": 0.56, "dimensions_of_bonding": 3, "is_polar": false, "nearest_neighbours_Å": {"Y–Pt": 2.97}, "neighbours": {"Y1": "4 Pt at 2.97 Å and 8 Y at 3.52 Å", "Y2": "6 Pt (2 at 2.97 and 4 at 3.06 Å) and 5 Y (1 at 3.48 and 4 at 3.52 Å)", "Pt": "8 Y (4 at 2.97 and 4 at 3.06 Å) and 1 Pt at 3.02 Å"}, "lowest_mixture_of_other_formulas": [{"formula": "Y5Pt3", "space_group": "P4/ncc", "share_of_atoms": 0.8, "formation_energy_eV_per_atom": -1.088, "structure_is_from": "Alexandria"}, {"formula": "YPt", "space_group": "Pnma", "share_of_atoms": 0.2, "formation_energy_eV_per_atom": -1.351, "structure_is_from": "the Materials Project"}], "energy_above_that_mixture_meV_per_atom": 31}, "measured": ["Measured on Pt2Y3 (R-3): band gap 0 eV (a metal, no gap)."], "notes_on_the_results": {"notes": ["Another structure of this formula, one built by analogy with a form of Y₃Pd₂, in space group R-3, lies 21 meV per atom below the crystal. That structure has a formation energy of −1.131 eV per atom and 24.3 Å³ per atom, and is listed with 15 atoms in its primitive cell. On its own mesh of k-points, that structure's gap is zero in r²SCAN.", "No lower state came from starting with parallel spins."]}, "run_times": {"relaxation_and_ground_state": ["The learned potential PET-MAD, first guess at the structure, which DFT may not use (10 atoms): 11 s on 4 vCPUs (AMD EPYC).", "Our DFT code, r²SCAN single point, 5 runs (10 atoms): from 13 s (160 k-points, light settings) to 39 s (160 k-points, spin-polarised, light settings) on 4 vCPUs (Intel Xeon), summing to 2.0 min.", "Our DFT code, r²SCAN relaxation (10 atoms, 160 k-points, 4 steps): 15 s on 16 vCPUs (Intel Xeon).", "Our DFT code, r²SCAN single point with band energies (10 atoms, 180 k-points, bands at 118 k-points): 11 s on 16 vCPUs (Intel Xeon).", "Our DFT code, r²SCAN single point with density of states (10 atoms, 108 k-points, 864-point k-mesh for the density of states): 48 s on 4 vCPUs (Intel Xeon).", "Our DFT code, r²SCAN+SOC single point with density of states (10 atoms, 108 k-points, 864-point k-mesh for the density of states): 31 s on 16 vCPUs (Intel Xeon).", "Together these used 27 vCPU-minutes."]}}